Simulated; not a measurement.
{"formula": "Ba3Rh2O9", "space_group": "R-3c", "property": "phonon spectrum", "method": {"name": "harmonic phonons by finite displacements in r²SCAN", "program": "The DFT code for the forces and phonopy 4.13 for the interpolation, with our own scripts for the force constants and sums", "known_error": "In our tests of r²SCAN on magnetic insulators, mostly with a U, the highest optical frequency at Γ, without any longitudinal shift, was typically 1% from the measured one and at worst 35% (17 crystals), and the entropy, which lacks the spins' part, up to 22% too low (4)."}, "notes": ["The force constants are from frozen waves at 4 distinct wavevectors, on a superlattice that is at least 14 Å across.", "The LO–TO splitting is from Born charges and ε∞ found by perturbation theory with PBEsol+U, on the crystal as relaxed in PBEsol+U, with a U of 3.5 eV on Rh, so the longitudinal modes and the highest frequency are less sure than the rest.", "The sums over the modes are given whether or not the crystal survives to each temperature, and leave out anharmonicity, thermal expansion and the spins' part.", "An instability between the calculated wavevectors could be missed, as could a weak one to a uniform strain.", "The Debye temperature is that of a Debye spectrum with the same mean frequency, and can lie far from the usual one, which rests on the sound waves.", "The dispersion's lines are in the reciprocal axes of the conventional cell, and run from Γ up to the wave that doubles the primitive cell. A point with * is interpolated, which is least sure for the lowest branches, and can make a real mode imaginary. At ζ = 0 the longitudinal modes have their shift for that direction.", "Wavevectors q are in the reciprocal axes of the conventional cell.", "The remaining notes are on the crystal's structure and ground state.", "r²SCAN can choose the wrong magnetic order, or give one to a crystal that really has none."], "caution": "The crystal's structure or ground state is in some doubt; see the notes after the results.", "values": {"has_imaginary_modes": false, "highest_frequency_cm-1": 728, "optical_frequencies_at_gamma_cm-1": [66, 66, 75, 76, 76, 79, 90, 90, 90, 95, 95, 96, 102, 109, 109, 115, 122, 124, 125, 125, 134, 134, 138, 138, 149, 149, 177, 219, 219, 222, 227, 227, 232, 244, 254, 257, 257, 260, 260, 266, 286, 302, 302, 304, 304, 317, 317, 324, 324, 342, 344, 346, 364, 406, 406, 407, 407, 444, 444, 446, 446, 471, 471, 479, 479, 485, 500, 531, 542, 652, 652, 655, 662, 662, 672, 681, 681, 687, 687, 691, 714], "frequencies_at_zone_boundary_cm-1": {"q = (0, 1/2, 1)": [49, 58, 63, 65, 66, 70, 75, 76, 79, 80, 88, 88, 89, 92, 98, 100, 104, 106, 109, 129, 130, 132, 134, 137, 139, 141, 143, 147, 161, 166, 210, 218, 225, 226, 228, 231, 239, 254, 255, 256, 259, 259, 272, 288, 301, 302, 310, 310, 312, 315, 321, 336, 343, 345, 352, 361, 400, 406, 408, 409, 437, 440, 445, 446, 468, 472, 474, 482, 498, 527, 528, 541, 643, 649, 661, 662, 666, 672, 675, 685, 685, 703, 707, 728], "q = (1/2, 0, 1/2)": [50, 50, 55, 55, 67, 67, 78, 78, 86, 86, 94, 94, 94, 94, 98, 98, 101, 101, 108, 108, 128, 128, 132, 132, 147, 147, 154, 154, 157, 157, 223, 223, 225, 225, 228, 228, 245, 245, 257, 257, 259, 259, 278, 278, 300, 300, 308, 308, 315, 315, 327, 327, 344, 344, 357, 357, 406, 406, 409, 409, 440, 440, 448, 448, 472, 472, 478, 478, 507, 507, 536, 536, 651, 651, 660, 660, 669, 669, 675, 675, 696, 696, 715, 715], "q = (0, 0, 3/2)": [67, 67, 67, 67, 73, 73, 80, 80, 80, 80, 83, 83, 91, 91, 91, 91, 92, 92, 131, 131, 131, 131, 136, 136, 138, 138, 138, 138, 169, 169, 208, 208, 226, 226, 226, 226, 249, 249, 257, 257, 257, 257, 288, 288, 304, 304, 304, 304, 320, 320, 320, 320, 345, 345, 357, 357, 405, 405, 405, 405, 441, 441, 441, 441, 475, 475, 475, 475, 502, 502, 546, 546, 648, 648, 648, 648, 674, 674, 698, 698, 702, 702, 702, 702]}, "dispersion_cm-1": {"(ζ, 0, 0)": {"ζ = 0": [0, 0, 0, 66, 66, 75, 76, 76, 79, 90, 90, 90, 95, 96, 96, 102, 109, 109, 115, 122, 124, 125, 134, 134, 138, 138, 149, 149, 176, 177, 219, 219, 222, 227, 230, 232, 244, 254, 257, 257, 260, 260, 266, 286, 302, 302, 304, 304, 317, 317, 324, 325, 342, 344, 346, 364, 406, 407, 407, 413, 444, 444, 446, 446, 471, 479, 479, 483, 485, 500, 531, 542, 652, 652, 655, 662, 672, 678, 681, 687, 687, 691, 702, 714], "ζ = 3/4*": [47, 54, 54, 67, 68, 72, 74, 75, 82, 86, 86, 89, 90, 94, 97, 97, 102, 103, 121, 121, 126, 129, 133, 135, 138, 143, 143, 158, 160, 162, 212, 220, 223, 225, 226, 231, 239, 255, 255, 257, 257, 259, 276, 289, 301, 302, 307, 309, 313, 317, 323, 328, 343, 345, 353, 361, 402, 407, 407, 409, 439, 439, 444, 446, 471, 472, 478, 478, 495, 517, 537, 543, 645, 647, 657, 660, 670, 671, 679, 691, 693, 700, 705, 722], "ζ = 3/2": [49, 58, 63, 65, 66, 70, 75, 76, 79, 80, 88, 88, 89, 92, 98, 100, 104, 106, 109, 129, 130, 132, 134, 137, 139, 141, 143, 147, 161, 166, 210, 218, 225, 226, 228, 231, 239, 254, 255, 256, 259, 259, 272, 288, 301, 302, 310, 310, 312, 315, 321, 336, 343, 345, 352, 361, 400, 406, 408, 409, 437, 440, 445, 446, 468, 472, 474, 482, 498, 527, 528, 541, 643, 649, 661, 662, 666, 672, 675, 685, 685, 703, 707, 728]}, "(ζ, ζ, 0)": {"ζ = 0": [0, 0, 0, 66, 66, 75, 76, 76, 79, 90, 90, 90, 95, 96, 96, 102, 109, 109, 115, 122, 124, 125, 134, 134, 138, 138, 149, 149, 176, 177, 219, 219, 222, 227, 230, 232, 244, 254, 257, 257, 260, 260, 266, 286, 302, 302, 304, 304, 317, 317, 324, 325, 342, 344, 346, 364, 406, 407, 407, 413, 444, 444, 446, 446, 471, 479, 479, 483, 485, 500, 531, 542, 652, 652, 655, 662, 672, 678, 681, 687, 687, 691, 702, 714], "ζ = 1/3*": [38, 55, 61, 64, 67, 70, 72, 78, 82, 85, 90, 92, 93, 95, 98, 100, 103, 106, 109, 113, 126, 127, 132, 136, 140, 144, 146, 154, 167, 171, 212, 222, 223, 226, 228, 232, 237, 255, 255, 256, 259, 259, 276, 282, 301, 302, 306, 309, 313, 319, 322, 332, 343, 344, 351, 361, 402, 406, 409, 410, 439, 441, 444, 447, 468, 474, 476, 482, 495, 520, 531, 539, 646, 651, 660, 662, 666, 666, 678, 684, 695, 701, 705, 727], "ζ = 1/2": [49, 58, 63, 65, 66, 70, 75, 76, 79, 80, 88, 88, 89, 92, 98, 100, 104, 106, 109, 129, 130, 132, 134, 137, 139, 141, 143, 147, 161, 166, 210, 218, 225, 226, 228, 231, 239, 254, 255, 256, 259, 259, 272, 288, 301, 302, 310, 310, 312, 315, 321, 336, 343, 345, 352, 361, 400, 406, 408, 409, 437, 440, 445, 446, 468, 472, 474, 482, 498, 527, 528, 541, 643, 649, 661, 662, 666, 672, 675, 685, 685, 703, 707, 728]}, "(0, 0, ζ)": {"ζ = 0": [0, 0, 0, 66, 66, 75, 76, 76, 82, 90, 90, 90, 95, 95, 102, 109, 109, 112, 115, 122, 124, 125, 125, 134, 134, 138, 138, 149, 149, 177, 219, 219, 222, 227, 227, 232, 244, 254, 257, 257, 260, 260, 266, 286, 302, 302, 304, 304, 317, 317, 324, 324, 342, 346, 349, 364, 406, 406, 407, 407, 444, 444, 446, 446, 471, 471, 479, 479, 500, 528, 531, 542, 652, 652, 656, 662, 662, 672, 681, 681, 687, 687, 691, 714], "ζ = 3/4*": [35, 35, 57, 64, 69, 69, 74, 74, 76, 88, 88, 92, 92, 95, 97, 97, 102, 102, 124, 126, 126, 134, 134, 140, 140, 141, 143, 143, 144, 164, 219, 219, 222, 226, 230, 230, 240, 252, 256, 256, 258, 258, 271, 293, 302, 302, 306, 306, 314, 314, 326, 326, 342, 345, 356, 360, 404, 404, 408, 408, 439, 439, 446, 446, 470, 470, 480, 480, 493, 518, 538, 546, 646, 646, 660, 660, 668, 670, 676, 676, 702, 705, 707, 707], "ζ = 3/2": [67, 67, 67, 67, 73, 73, 80, 80, 80, 80, 83, 83, 91, 91, 91, 91, 92, 92, 131, 131, 131, 131, 136, 136, 138, 138, 138, 138, 169, 169, 208, 208, 226, 226, 226, 226, 249, 249, 257, 257, 257, 257, 288, 288, 304, 304, 304, 304, 320, 320, 320, 320, 345, 345, 357, 357, 405, 405, 405, 405, 441, 441, 441, 441, 475, 475, 475, 475, 502, 502, 546, 546, 648, 648, 648, 648, 674, 674, 698, 698, 702, 702, 702, 702]}}, "density_of_states": {"bin_width_cm-1": 40, "percent_of_modes": [1, 9, 13, 11, 2, 8, 8, 8, 7, 1, 6, 8, 3, 3, 0, 0, 9, 5, 1]}, "mean_frequency_cm-1": 309, "mean_frequency_by_element_cm-1": {"Ba": 93, "Rh": 266, "O": 390}, "debye_temperature_of_the_mean_frequency_K": 593, "widest_gap_cm-1": 97, "branch_groups": [{"branches": 30, "range_cm-1": [0, 177], "kinetic_energy_percent": {"Ba": 60, "O": 21, "Rh": 19}}, {"branches": 12, "range_cm-1": [207, 260], "kinetic_energy_percent": {"O": 79, "Rh": 20}}, {"branches": 14, "range_cm-1": [266, 364], "kinetic_energy_percent": {"O": 91}}, {"branches": 4, "range_cm-1": [400, 413], "kinetic_energy_percent": {"O": 90}}, {"branches": 4, "range_cm-1": [437, 449], "kinetic_energy_percent": {"O": 100}}, {"branches": 8, "range_cm-1": [468, 546], "kinetic_energy_percent": {"O": 92}}, {"branches": 12, "range_cm-1": [643, 728], "kinetic_energy_percent": {"O": 87, "Rh": 13}}], "zero_point_energy_meV_per_atom": 57.5, "vibrational_free_energy_meV_per_atom": {"50 K": 57, "100 K": 54, "200 K": 42, "298 K": 21, "600 K": -81, "1000 K": -273}, "vibrational_entropy_J_per_K_mol_atoms": {"50 K": 2.5, "100 K": 7.6, "200 K": 16.8, "298 K": 24.2, "600 K": 39.6, "1000 K": 51.9}, "isochoric_heat_capacity_J_per_K_mol_atoms": {"50 K": 4.8, "100 K": 10.0, "200 K": 16.7, "298 K": 20.1, "600 K": 23.4, "1000 K": 24.4}, "isochoric_specific_heat_at_298_K_J_per_g_K": 0.369, "mean_on_site_force_constant_N_per_m": {"Ba": 79, "Rh": 659, "O": 174}, "rms_displacement_along_one_axis_at_298_K_Å": {"Ba": 0.094, "Rh": 0.074, "O": 0.098}, "rms_displacement_along_one_axis_at_0_K_Å": {"Ba": 0.038, "Rh": 0.033, "O": 0.06}, "rms_displacement_by_axis_at_298_K_Å": {"Ba": {"c": 0.105, "perpendicular to c": 0.088}, "Rh": {"c": 0.081, "perpendicular to c": 0.07}, "O": {"c": 0.103, "perpendicular to c": 0.096}}}, "structure": {"cell": {"a": 10.002, "c": 13.884}, "sites": [["Ba", "18e", 0.3337, 0, 0.25], ["Rh", "12c", 0, 0, 0.1494], ["O", "18e", 0.851, 0, 0.25], ["O", "36f", 0.0007, 0.1625, 0.4132]], "relaxed_in": "r²SCAN", "starting_structure": "a calculated one from the Alexandria database"}, "ground_state": {"method": "r²SCAN", "program": "dft", "energy_above_hull_meV_per_atom": 0, "magnetic_order": "antiferromagnetic"}, "notes_on_the_results": {"notes": ["The optical frequencies at Γ are without the shift of the longitudinal modes, which takes none above the highest.", "The zone's boundary is listed only where a wave doubles the cell. The softest mode there has 44% of its kinetic energy on Rh, 29% on O and 27% on Ba, and moves the atoms mostly along c. O moves furthest.", "The forces are those of its calculated antiferromagnetic order at 0 K.", "The remaining notes are on the crystal's structure and ground state.", "Without a U, the gap in r²SCAN of a compound with moments on an open d shell can be several times too narrow.", "The ground state leaves out spin–orbit coupling, which is strong on Rh, and can change or remove the moments, and with them the order and any gap."]}, "run_times": {"this_property": ["r²SCAN single point, 69 runs (spin-polarised): from 32 s (28 atoms, 128 k-points) to 2.9 min (56 atoms, 64 k-points) on 16 vCPUs (AMD EPYC), summing to 2.3 h.", "PBEsol+U single point (28 atoms, 3×3×3 k-mesh, spin-polarised): 22 s on 4 vCPUs (AMD EPYC).", "PBEsol+U single point, 2 runs (28 atoms, spin-polarised): 18 s (108 k-points) and 24 s (128 k-points) on 16 vCPUs (AMD EPYC).", "PBEsol+U relaxation (28 atoms, 54 k-points, spin-polarised, 7 steps): 28 s on 16 vCPUs (AMD EPYC).", "PBEsol+U single point with band energies, 2 runs (28 atoms, 108 k-points, spin-polarised): 18 s (bands at 6 k-points) and 35 s (bands at 50 k-points) on 16 vCPUs (AMD EPYC).", "PBEsol+U DFPT permittivity and Born charges with their ground state (28 atoms, 108 k-points, further k-points of its own for the field's response, spin-polarised): 2.2 min on 16 vCPUs (AMD EPYC).", "phonopy, phonon spectrum and thermal properties from given force constants (28 atoms): 4 s on 4 vCPUs (AMD EPYC).", "phonopy, phonon density of states from given force constants (28 atoms): 3 s on 4 vCPUs (AMD EPYC).", "phonopy, phonon dispersion from given force constants (28 atoms): 2 s on 4 vCPUs (AMD EPYC).", "Together these used 38 vCPU-hours."]}}